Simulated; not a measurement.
{"what": "The passage of one Sb atom through monolayer 1T-PtSe₂ with two Se vacancies, one in each face and as close as they can be.", "series": ["Metals through monolayer 1T-PtSe₂ with two Se vacancies, one in each face and as close as they can be (the metal changes)", "Sb through openings in monolayer 1T-PtSe₂ (the opening changes)", "Sb through sheets with two chalcogen vacancies, one in each face and as close as they can be (the sheet changes)"], "method": "Plane-wave PAW DFT in our DFT code, with a smooth cutoff about 570 eV, Gaussian smearing of 0.01 eV, a dipole correction and a search for lower electronic states at each minimum and top. Structures, and every value that names no other method, are from r²SCAN+rVV10 on Γ alone, at its own lattice constant. The values of HSE06+rVV10, rev-vdW-DF2, RPBE are single points at those structures, and not their own minima or saddles. HSE06's rVV10 has our DFT code's own fitted damping. RPBE has no dispersion. Each value under energies includes the change that r²SCAN+rVV10 gave on a Γ-centred 3×3 k-mesh. The periodic cell is neutral, with one guest, and the sheet free-standing, with no substrate, metal film or field. Energies are static, with no zero-point or thermal terms, and with collinear spin and no spin–orbit coupling.", "search": "The learned potential PET-MAD-S 1.6 proposed the structures: it dropped the atom on up to ten spots of each face (or of one, where they're alike) and put it at 16 random places in the sheet, all within 3.4 Å of the defect's middle, and relaxed 15 ways through, of which 3 had their minima relaxed in DFT. The minima and tops given here were then relaxed in r²SCAN+rVV10, with every atom free and the cell fixed, the tops by a climbing elastic band. The atom was also dropped into the widest channel in r²SCAN+rVV10 itself. The path is the lowest over all those hops, which may be joined through copies by symmetry. Hops that looked far lower than the highest weren't climbed. No path was tried on which the atom stays behind in place of one of the sheet's, so a lower route may exist.", "lab_check": "The barriers are unchecked, as we found no measured one for a metal's passage through a known opening. Against related measurements, mostly on supported sheets or bulk crystals, r²SCAN+rVV10 missed two of our marks. Taking a top under the free atom's energy plus 0.3 eV as passable, it gave 4 of 5 reported outcomes (3 of them inferred with DFT's help), but not the only one that was blocked, Au at bilayer silica. For K on graphene it gave a binding 46% (0.46 eV) stronger, and a height just over 7% lower, than those on graphite, against marks of 25% and 7%. It met our marks on 6 bond lengths in graphene's holes (1.2% off on average; 4 are EXAFS fits of N-doped carbon powders) and on adatoms' sites and magnetism (5 of 6 right, but not Co's site).", "known_errors": "The search can miss a lower path or minimum. A second one, with other random starts and twice the effort, moved 5 of 58 random cases' barriers by over 0.1 eV: one down by 0.4 eV (53%), and four up by 8 to 14%. Another learned potential led DFT to a barrier over 0.1 eV lower in 2 of 27 (by 4 to 5%), and to such a deeper minimum in 1 of 28 (by 7% of its binding). Cells about twice as large moved 10 barriers by 0.05 eV on average (1.5% of their mean, but 45% of the smallest), and their binding energies by up to 7%, though the cases that depend most on the k-mesh weren't among them. In 4 cases VASP, on the same structures, differed by up to 0.02 eV in the barrier (at most 8%) and up to 0.13 eV in the binding energy (29% of that one).", "definitions": "A minimum counts if the guest has pulled none of the sheet's atoms from its place and lies within 4.2 Å of the defect's axis, or else only where no other was found. A landing is the lowest such one that an atom dropped from that side relaxed into, which can lie within the sheet, or at which the proposed paths stopped at over 1.8 Å from the middle on that side, if the way from there has the same top. A barrier is the path's top over that landing, so it leaves out the energy to get away again afterwards. The binding energy is the free atom's and the empty sheet's, less that of the deepest minimum that counts, which needn't lie on the path. A height is over the sheet's middle plane, as that lies about the atom. The solid metal is rhombohedral Sb.", "doubts": ["Some of these results are doubtful; see the notes after them."], "empty_sheet": {"cell": "Pt16Se30", "unstrained_lattice_constant_A": 3.684, "faces_are_alike": true, "widest_straight_channel_radius_to_the_nuclei_A": 2.01, "cell_moment_muB": {"r²SCAN+rVV10": 0.0, "HSE06+rVV10": 0.0, "rev-vdW-DF2": 0.0, "RPBE": 0.0}, "highest_filled_and_lowest_empty_level_from_the_upper_vacuum_eV": {"r²SCAN+rVV10": [-5.62, -4.86], "HSE06+rVV10": [-5.77, -4.76]}, "about": "This is the lowest form that was found from starts near the plain cut. One whose atoms have hopped to other sites could be lower.", "largest_move_as_the_opening_relaxed_A": 0.13}, "free_atom_moment_muB": {"r²SCAN+rVV10": 3.0, "HSE06+rVV10": 3.0, "rev-vdW-DF2": 3.0, "RPBE": 3.0}, "outcome": "In r²SCAN+rVV10 the opening holds the atom 3.2 eV more tightly than the perfect sheet does, so getting away costs more than passing.", "energies": {"barrier_from_above_eV": {"r²SCAN+rVV10": 1.77, "HSE06+rVV10": 1.83, "rev-vdW-DF2": 1.63, "RPBE": 1.59}, "binding_energy_eV": {"r²SCAN+rVV10": 4.28, "HSE06+rVV10": 4.51, "rev-vdW-DF2": 4.13, "RPBE": 3.15}, "top_over_the_free_atom_eV": {"r²SCAN+rVV10": -2.51, "HSE06+rVV10": -2.68, "rev-vdW-DF2": -2.51, "RPBE": -1.57}, "deepest_minimum_over_the_solid_metal_eV": {"r²SCAN+rVV10": -1.49}, "top_over_the_solid_metal_eV": {"r²SCAN+rVV10": 0.28}, "deepest_minimum_over_an_adatom_on_the_perfect_sheet_eV": {"r²SCAN+rVV10": -3.24, "HSE06+rVV10": -3.3, "rev-vdW-DF2": -2.88, "RPBE": -2.73}, "top_over_an_adatom_on_the_perfect_sheet_eV": {"r²SCAN+rVV10": -1.47, "HSE06+rVV10": -1.47, "rev-vdW-DF2": -1.25, "RPBE": -1.15}}, "agreement": {"barrier_from_above": "The 4 functionals span 0.24 eV (14% of r²SCAN+rVV10's value), and agree on the sign.", "binding_energy": "The 4 functionals span 1.36 eV (32% of r²SCAN+rVV10's value), and agree on the sign.", "top_over_the_free_atom": "The 4 functionals span 1.11 eV (44% of r²SCAN+rVV10's value), and agree on the sign."}, "rates": {"about": "log₁₀ of the passages a second of an atom at the upper landing, by Arrhenius's law with an assumed, and not calculated, attempt frequency of 10¹³ per second. It leaves out getting away on the far side, and the atom's leaving by easier ways.", "at_100_C": {"r²SCAN+rVV10": -10.9, "HSE06+rVV10": -11.7, "rev-vdW-DF2": -9.0, "RPBE": -8.5, "spread_in_decades": 3.2}, "at_400_C": {"r²SCAN+rVV10": -0.3, "HSE06+rVV10": -0.7, "rev-vdW-DF2": 0.8, "RPBE": 1.1, "spread_in_decades": 1.8}}, "landing_from_above": {"height_A": 1.61, "nearest_neighbours_A": {"Pt": [2.61, 2.61, 2.7]}, "guest_hirshfeld_moment_muB": 0.15, "guest_bader_charge_e": 0.68, "largest_move_of_a_sheet_atom_A": 0.21, "cell_moment_muB": {"r²SCAN+rVV10": 1.0, "HSE06+rVV10": 1.0, "rev-vdW-DF2": 1.0, "RPBE": 1.0}, "highest_filled_and_lowest_empty_level_from_the_upper_vacuum_eV": {"r²SCAN+rVV10": [-5.61, -5.32], "HSE06+rVV10": [-5.83, -5.29]}}, "top_of_the_path": {"height_A": 0.76, "nearest_neighbours_A": {"Pt": [2.48, 2.56, 2.82], "Se": [2.63]}, "guest_hirshfeld_moment_muB": 0.0, "guest_bader_charge_e": 0.84, "sheet_bonds_opened": ["Pt–Se from 2.47 to 4.10 Å"], "largest_move_of_a_sheet_atom_A": 1.05, "cell_moment_muB": {"r²SCAN+rVV10": 1.0, "HSE06+rVV10": 1.0, "rev-vdW-DF2": 1.0, "RPBE": 1.0}, "highest_filled_and_lowest_empty_level_from_the_upper_vacuum_eV": {"r²SCAN+rVV10": [-5.06, -4.69], "HSE06+rVV10": [-5.32, -4.56]}, "energy_of_bending_the_sheet_alone_eV": 2.65}, "path": {"about": "From above to below, in r²SCAN+rVV10, without the finer mesh. Energies count from the landing from above, and the images' include the smearing's entropy.", "steps": [{"minimum_eV": 0.0, "height_A": 1.61, "nearest_neighbours_A": {"Pt": [2.61, 2.61, 2.7]}}, {"hop": "climbed", "top_eV": 1.6, "images_height_A": [1.61, 1.62, 1.65, 1.64, 1.71], "images_eV": [0.0, 0.27, 1.32, 1.6, 1.49], "images_cell_moment_muB": [1.0, 1.0, 1.0, 1.0, 1.0]}, {"minimum_eV": 1.49, "height_A": 1.71, "nearest_neighbours_A": {"Pt": [2.5, 2.71], "Se": [2.68]}}, {"hop": "climbed", "top_eV": 1.66, "images_height_A": [1.71, 1.24, 0.76, 0.34, -0.2, -0.31], "images_eV": [1.49, 1.56, 1.66, 1.66, 1.38, 1.24], "images_cell_moment_muB": [1.0, 1.0, 1.0, 1.0, 1.0, 1.0]}, {"minimum_eV": 1.24, "height_A": -0.31, "nearest_neighbours_A": {"Pt": [2.49, 2.53, 2.58], "Se": [2.7]}}, {"hop": "climbed", "top_eV": 1.36, "images_height_A": [-0.31, -0.86, -1.27, -1.49, -1.61], "images_eV": [1.24, 1.36, 1.27, 0.72, 0.0], "images_cell_moment_muB": [1.0, 1.0, 1.0, 1.0, 1.0]}, {"minimum_eV": 0.0, "height_A": -1.61, "nearest_neighbours_A": {"Pt": [2.61, 2.61, 2.7]}}], "crosses_this_far_from_the_axis_A": 1.0, "higher_paths_tops_eV": [1.83, 1.83]}, "structures": {"about": "Cartesian positions in Å, from r²SCAN+rVV10, of the guest and of 24 of the sheet's atoms about its way.", "cell": [[14.737, 0.0, 0.0], [-7.368, 12.763, 0.0], [0.0, 0.0, 17.0]], "empty": ["Pt -0.85 1.48 0.00", "Pt -2.74 4.75 0.00", "Se -0.89 3.64 1.27", "Se -2.71 2.59 -1.27", "Pt 0.85 -1.48 0.00", "Se 2.71 -2.59 1.27", "Se 0.89 -3.64 -1.27", "Pt 2.72 1.57 -0.09", "Se 4.52 0.53 1.29", "Se 2.66 -0.51 -1.37", "Pt 0.90 4.73 -0.05", "Se 2.72 3.66 1.29", "Se 0.89 2.56 -1.37", "Pt 4.55 -1.58 -0.05", "Se 4.64 2.68 -1.32", "Se -4.64 -2.68 1.32", "Pt -4.55 1.58 0.05", "Se -2.66 0.51 1.37", "Se -4.52 -0.53 -1.29", "Se -4.58 3.72 1.37", "Pt -0.90 -4.73 0.05", "Pt -2.72 -1.57 0.09", "Se -0.89 -2.56 1.37", "Se -2.72 -3.66 -1.29"], "landing_from_above": ["Sb 0.90 0.52 1.68", "Pt -0.93 1.59 0.16", "Pt -2.76 4.76 -0.04", "Se -0.93 3.79 1.34", "Se -2.79 2.62 -1.37", "Pt 0.91 -1.60 0.16", "Se 2.82 -2.70 1.34", "Se 0.87 -3.72 -1.37", "Pt 2.75 1.59 0.02", "Se 4.60 0.52 1.33", "Se 2.66 -0.54 -1.25", "Pt 0.91 4.77 -0.02", "Se 2.75 3.73 1.33", "Se 0.87 2.58 -1.26", "Pt 4.59 -1.60 -0.02", "Se 4.69 2.71 -1.38", "Se -4.64 -2.68 1.32", "Pt -4.60 1.59 0.01", "Se -2.78 0.53 1.39", "Se -4.52 -0.53 -1.30", "Se -4.60 3.73 1.31", "Pt -0.92 -4.77 0.01", "Pt -2.73 -1.58 0.10", "Se -0.93 -2.67 1.39", "Se -2.72 -3.65 -1.30"], "top_of_the_path": ["Sb -0.70 0.19 0.82", "Pt -0.37 2.28 -0.47", "Pt -2.76 4.79 0.02", "Se -0.86 3.87 1.35", "Se -2.77 2.65 -1.26", "Pt 0.85 -1.76 0.24", "Se 2.86 -2.71 1.45", "Se 0.88 -3.76 -1.30", "Pt 2.70 1.66 -0.27", "Se 4.43 0.61 1.23", "Se 2.52 -0.62 -1.23", "Pt 0.92 4.83 -0.20", "Se 2.72 3.71 1.10", "Se 1.33 2.80 -2.00", "Pt 4.53 -1.58 0.00", "Se 4.74 2.67 -1.48", "Se -4.80 -2.80 1.46", "Pt -4.54 1.55 0.19", "Se -3.12 0.33 1.86", "Se -4.47 -0.57 -1.12", "Se -4.57 3.74 1.41", "Pt -0.93 -4.86 0.03", "Pt -2.76 -1.67 0.34", "Se -0.95 -2.90 1.56", "Se -2.72 -3.61 -1.21"]}, "notes_on_the_results": {"doubts": ["The finer k-mesh moved r²SCAN+rVV10's binding energy from 3.92 to 4.28 eV, so it probably depends on the cell's size too."]}, "run_times": ["relaxation with r²SCAN+rVV10 in our DFT code (3 atoms): 9 s on 8 vCPUs (AMD EPYC).", "starting structures, relaxed by the learned potential PET-MAD-S 1.6 (46 atoms): 24 s on 4 vCPUs (AMD EPYC).", "r²SCAN+rVV10 relaxations in our DFT code, with searches for lower electronic states, 23 runs (46 to 47 atoms): 107 to 475 s each on 16 vCPUs (AMD EPYC, AMD EPYC 9755).", "a search for resting places and paths, by the learned potential PET-MAD-S 1.6 (47 atoms): 434 s on 8 vCPUs (Intel Xeon).", "r²SCAN+rVV10 climbing elastic band in our DFT code, with a search for lower electronic states at its top, 6 runs (47 atoms): 1,035 to 3,208 s each on 16 vCPUs (AMD EPYC, Intel Xeon).", "single points in our DFT code, with searches for lower electronic states, by r²SCAN+rVV10, rev-vdW-DF2, RPBE, 4 runs (1 to 47 atoms): 105 to 2,741 s each on 16 vCPUs (AMD EPYC, Intel Xeon).", "HSE06+rVV10 single point in our DFT code, started from r²SCAN+rVV10's, with searches for lower electronic states, 2 runs (47 atoms): 29 to 76 s each on one H100.", "single points in our DFT code, with searches for lower electronic states, by r²SCAN+rVV10 (46 atoms): 251 s on 16 vCPUs (AMD EPYC).", "HSE06+rVV10 single point in our DFT code, started from r²SCAN+rVV10's, with searches for lower electronic states, 2 runs (1 to 46 atoms): 12 to 36 s each on one H200.", "r²SCAN+rVV10 relaxation of the solid metal in our DFT code (2 atoms): 22 s on 8 vCPUs (AMD EPYC)."]}